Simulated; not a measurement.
{"material": "amorphous B₆₅H₃₅ at 1.316 g/cm³", "family": "covalent amorphous films", "design": {"base": "B", "second": "H", "second_percent": 35, "third": null, "third_percent": 0, "fourth": null, "fourth_percent": 0, "packing": 66}, "method": "VASP, version 6.6.1. Learned potentials (NEP89, and with Si also a NEP fitted to PBEsol) cool six melts of 100 to 155 atoms at the design's density, with springs that keep H₂, N₂ and O₂ from forming, and with Si also keep O from bonding to C or H. Each melt is cooled at four rates, and PET-MAD anneals the lowest in energy of those with no crystallites or stacked layers, so a design can end amorphous only because it was cooled faster. r²SCAN+rVV10 (PAW, one k-point) relaxes each glass's atoms at 0 K, and gives its stresses under strains of 1.5%, in which the potential proposes how the ions follow. Directions in which it slides are pinned, which can raise a modulus and lower κ, and a cell over 1.6 times as stiff as the median is left out. On four cells, r²SCAN gives the spectrum of independent electrons, whose empty bands are raised by HSE06's shift, and a finite field gives ε∞ and the Born charges, for κ. Where those miss their sum rule by over 0.015 e an atom the field is run again, and one that stays over 0.1 is left out. The index is from that ε∞, with the spectrum's dispersion. A cell has no ε∞ where its r²SCAN gap at the field's one k-point is under 0.25 eV, or where ε∞ differs by over 1.4 times between axes, is over 20, or lies far above its own spectrum's sum. Each cell's numbers of atoms are rounded so that it has an even number of electrons. The random starts are fixed, so a design always gives the same cells, and designs a point or two apart often share some.", "check_against_measurements": {"summary": "Against measurements on deposited films, at their measured densities, this method's mean error, and its root-mean-square error in a change, were: Young's modulus 15% high and 31% (9 cases, and 4 with no value); index 31% high and 76% (10 cases, and 7 with no value); dielectric constant κ 4% low and 23% (13 cases, and 1 with no value). Over amorphous materials of all sorts, they were 1% high and 2% for 50 bond lengths, and 1% high and 13% for 53 coordination numbers. The index did no better than predicting no change. No formation energy or thermal conductivity was compared.", "properties": {"Young's modulus": {"bar": "missed, with an error in a change of 31%, against a bar of 22% and 143% for predicting no change", "least_change_taken_as_resolved": "37%"}, "dielectric constant κ": {"bar": "missed, with an error in a change of 23%, against a bar of 15% and 40% for predicting no change", "least_change_taken_as_resolved": "27%"}, "mean bond length": {"bar": "missed, with an error in a change of 2.7% among films, against a bar of 2% and 22% for predicting no change", "least_change_taken_as_resolved": "4%"}, "mean coordination number": {"bar": "missed, with an error in a change of 13% (15% among films), against a bar of 10% and 69% for predicting no change", "least_change_taken_as_resolved": "17%"}}, "failed": {"refractive index": "an error in a change of 76%, against a bar of 3.5% and 18% for predicting no change"}}, "no_result": "Too few cells gave a relaxed glass. At this density 5 of the 6 melts ended with a large hole, or with no network that runs through the cell in all three directions, and are left out.", "run_times": ["melt and quenches on learned NEPs in LAMMPS, and an anneal on PET-MAD-S 1.6, 6 runs (132 to 134 atoms): 4,410 to 9,589 s each on 4 vCPUs (AMD EPYC, Intel Xeon).", "r²SCAN+rVV10 relaxation in VASP (134 atoms): 958 s on 16 vCPUs (Intel Xeon).", "r²SCAN+rVV10 elastic constants in VASP (134 atoms): 895 s on 16 vCPUs (Intel Xeon)."]}